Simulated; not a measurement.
{"formula": "NH4C2HO4", "space_group": "P2_1/c", "property": "Bader charges", "method": {"name": "r²SCAN+rVV10, with Bader's analysis of the density", "program": "our DFT code", "known_error": "In our tests on over 100 crystals, our DFT code's and VASP's mean charges of an element differed by 0.01 e in the median, and by about 0.3 e at most, in perchlorates, where our DFT code's match a calculation with all the electrons."}, "notes": ["Sites are numbered by element in the order of the structure's list, and are given only where an element's atoms differ by 0.05 e or more.", "A Bader charge is not an oxidation state: in a salt it's usually smaller, and in an alloy it also counts how the atoms share the space.", "Our own script averages the atoms' charges, and gives any maximum of the density on a bond between two like atoms of a non-metal or metalloid to those atoms.", "The remaining notes are on the crystal's structure and ground state.", "In a crystal of molecules, the gap in r²SCAN+rVV10 was typically 35 to 45% narrower than by G₀W₀ in our tests."], "structure": {"cell": {"a": 4.383, "b": 13.51, "c": 7.095, "beta": 98.55}, "sites": [["C", "4e", 0.1011, 0.1748, 0.3873], ["C", "4e", 0.1758, 0.6593, 0.2732], ["H", "4e", 0.0904, 0.5214, 0.751], ["H", "4e", 0.2301, 0.6399, 0.7612], ["H", "4e", 0.2872, 0.5641, 0.5821], ["H", "4e", 0.3859, 0.2304, 0.0113], ["H", "4e", 0.5318, 0.0445, 0.6957], ["O", "4e", 0.191, 0.2328, 0.9114], ["O", "4e", 0.2327, 0.5719, 0.3233], ["O", "4e", 0.2202, 0.1043, 0.4764], ["O", "4e", 0.3175, 0.7353, 0.3409], ["N", "4e", 0.2674, 0.5673, 0.7251]], "relaxed_in": "r²SCAN+rVV10", "starting_structure": "a calculated one from the Materials Project"}, "values": {"mean_charges_e": {"C": 1.74, "H": 0.54, "O": -1.25, "N": -1.18}, "charges_of_unlike_sites_e": {"C1": 1.7, "C2": 1.78, "H1": 0.51, "H2": 0.52, "H3": 0.5, "H4": 0.66, "H5": 0.5}, "mean_basin_volumes_Å3": {"C": 5.1, "H": 2.3, "O": 16.5, "N": 15.5}}, "ground_state": {"method": "r²SCAN+rVV10", "program": "our DFT code", "energy_above_hull_meV_per_atom": 65, "magnetic_order": "none"}, "run_times": {"this_property": ["Our DFT code, r²SCAN+rVV10 single point with Bader charges (48 atoms, 108 k-points): 16 s on 16 vCPUs (AMD EPYC)."]}}